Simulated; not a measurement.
{"formula": "LaPdPt2Ga2", "space_group": "P-3m1", "property": "optical response and colour of a metal", "method": {"name": "r²SCAN", "program": "dft", "known_error": "In our tests on 21 metals, its reflectance near 633 nm missed the measured one by 4 percentage points in the median, but by 19 to 28 in copper, TiN and AuAl₂, and in an earlier test by 38 in VN."}, "notes": ["The spectrum is that of independent particles, without local fields or spin–orbit coupling. The free electrons' damping isn't calculated, but taken as 0.1 eV. The transitions between bands are smeared by 0.1 eV, and their lifetimes, which would smooth peaks and dips, are left out.", "A reflectance is a flat surface's at normal incidence, and the colour is that of its mirror reflection in daylight. They and ε are means over polarisations. The film is free-standing and has that mean ε, and the sunlight is AM1.5G. The sphere is far smaller than the wavelength, and a value for a range is a mean over photon energy.", "r²SCAN misplaces the f levels of La, so the transitions from or to them are unreliable.", "The lowest plasmon is taken as the first energy at which ε₁ rises through zero with an ε₂ under 2, or under 5 if that zero is sharp. The strongest peak of energy loss can lie far higher. Over 8 eV ε₁ often grazes zero, so the plasmon can be many eV wide, and another zero could have counted. Its energy hasn't been tested against measurement."], "values": {"unscreened_plasma_energy_of_free_electrons_eV": 4.82, "least_unscreened_plasma_energy_over_polarisations_eV": 2.93, "polarisation_of_plasmon_and_onset": "across c", "lowest_plasmon_eV": 12.37, "interband_onset_eV": null, "reflectance_percent": {"450 nm": 51, "550 nm": 55, "633 nm": 60, "650 nm": 61}, "permittivity_at_633_nm": {"ε1": -4.6, "ε2": 17}, "interband_ε2": {"0.5 eV": 74, "0.75 eV": 61, "1 eV": 40, "1.25 eV": 25, "1.5 eV": 17, "2 eV": 17, "3 eV": 8.8, "5 eV": 8.2}, "plasmonic_quality_−ε1/ε2_at_633_nm": 0.27, "colour_CIELAB": {"L*": 80, "a*": 1, "b*": 5, "C*": 6}, "sunlight_absorbed_by_an_opaque_piece_percent": 37, "daylight_through_a_10_nm_film_percent": 29, "width_of_hyperbolic_range_eV": 0.0, "absorption_of_a_small_sphere_in_water_um2_per_um3": {"400 to 700 nm": 22, "700 to 1350 nm": 4.5}, "mean_interband_ε2_from_800_to_2500_nm": 41}, "structure": {"cell": {"a": 4.344, "c": 6.888}, "sites": [["La", "1a", 0, 0, 0], ["Pd", "1b", 0, 0, 0.5], ["Pt", "2d", "1/3", "2/3", 0.2875], ["Ga", "2d", "1/3", "2/3", 0.6683]], "relaxed_in": "r²SCAN", "starting_structure": "a calculated one from the Alexandria database"}, "ground_state": {"method": "r²SCAN", "program": "dft", "energy_above_hull_meV_per_atom": 0, "magnetic_order": "none"}, "notes_on_the_results": {"notes": ["The free electrons' plasma energy is 4.82 eV (5.5 across c and 2.9 along c). The plasmon is given for light polarised across c, where the crystal conducts best. That polarisation's ε₁ first rises through zero at 3.78 eV, but with an ε₂ of 7.9 that is too damped to count as a plasmon. The lowest zero that is sharp, or has little loss, is the plasmon at 12.37 eV.", "Up to 8 eV, the mean ε₂ of the transitions between bands has a local peak of 75 at 0.5 eV. For light polarised across c, the ε₂ of the transitions between bands is already over 1 at 0.3 eV, the lowest energy that is looked at, so no onset is given. A clear window, in which it stays under 1 just above the plasmon, is looked for only where the plasmon lies under 5 eV.", "At 633 nm, by axis, ε is −8.0 + 12i across c and 2.3 + 26i along c. Depending on the polarisation, it reflects 62% across c and 57% along c, a contrast of 6 points by the unrounded values.", "The absorption of a small sphere of it in water has no strong, clear peak between 0.5 and 5 eV, but rises to 56 μm² per μm³ by 5 eV. The sphere's plasmon needs ε₁ near −3.5 and a small ε₂.", "From 3.79 eV to 4.72 eV, ε₁ is negative for one polarisation and positive for another, and that is the widest of several such stretches. But to count as hyperbolic it has to be larger in size than ε₂ in both, and no such range is 0.05 eV wide. Within that stretch it comes nearest at 4.26 eV, where ε is 0.52 + 8.3i across c and −0.52 + 8.4i along c."]}, "run_times": {"this_property": ["r²SCAN single point with independent-particle optics (6 atoms, 700 k-points, 108 bands, k·p interpolation between the k-points): 71 s on 4 vCPUs (AMD EPYC)."]}}